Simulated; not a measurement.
{"formula": "Ta2NbAl", "space_group": "P4/mmm", "property": "optical response and colour of a metal", "method": {"name": "r²SCAN", "program": "dft", "known_error": "In our tests on 21 metals, its reflectance near 633 nm missed the measured one by 4 percentage points in the median, but by 19 to 28 in copper, TiN and AuAl₂, and in an earlier test by 38 in VN."}, "notes": ["The spectrum is that of independent particles, without local fields or spin–orbit coupling. The free electrons' damping isn't calculated, but taken as 0.1 eV. The transitions between bands are smeared by 0.1 eV, and their lifetimes, which would smooth peaks and dips, are left out.", "A reflectance is a flat surface's at normal incidence, and the colour is that of its mirror reflection in daylight. They and ε are means over polarisations. The film is free-standing and has that mean ε, and the sunlight is AM1.5G. The sphere is far smaller than the wavelength, and a value for a range is a mean over photon energy.", "The lowest plasmon is taken as the first energy at which ε₁ rises through zero with an ε₂ under 2, or under 5 if that zero is sharp. The strongest peak of energy loss can lie far higher. Over 8 eV ε₁ often grazes zero, so the plasmon can be many eV wide, and another zero could have counted. Its energy hasn't been tested against measurement."], "values": {"unscreened_plasma_energy_of_free_electrons_eV": 4.16, "least_unscreened_plasma_energy_over_polarisations_eV": 3.91, "polarisation_of_plasmon_and_onset": "along c", "lowest_plasmon_eV": 18.85, "interband_onset_eV": null, "reflectance_percent": {"450 nm": 60, "550 nm": 59, "633 nm": 57, "650 nm": 57}, "permittivity_at_633_nm": {"ε1": 6.5, "ε2": 28}, "interband_ε2": {"0.5 eV": 50, "0.75 eV": 43, "1 eV": 36, "1.25 eV": 36, "1.5 eV": 36, "2 eV": 29, "3 eV": 17, "5 eV": 10}, "colour_CIELAB": {"L*": 81, "a*": -1, "b*": 0, "C*": 1}, "sunlight_absorbed_by_an_opaque_piece_percent": 40, "daylight_through_a_10_nm_film_percent": 14, "width_of_hyperbolic_range_eV": 0.0, "absorption_of_a_small_sphere_in_water_um2_per_um3": {"400 to 700 nm": 11, "700 to 1350 nm": 3.7}, "mean_interband_ε2_from_800_to_2500_nm": 39}, "structure": {"cell": {"a": 4.414, "c": 3.566}, "sites": [["Ta", "2e", 0, 0.5, 0.5], ["Nb", "1a", 0, 0, 0], ["Al", "1c", 0.5, 0.5, 0]], "relaxed_in": "r²SCAN", "starting_structure": "a calculated one from the Alexandria database"}, "ground_state": {"method": "r²SCAN", "program": "dft", "energy_above_hull_meV_per_atom": 63, "magnetic_order": "none"}, "notes_on_the_results": {"notes": ["The free electrons' plasma energy is 4.16 eV (3.9 across c and 4.6 along c). The plasmon is given for light polarised along c, where the crystal conducts best. That polarisation's ε₁ first rises through zero at 0.89 eV, but with an ε₂ of 40 that is too damped to count as a plasmon. The lowest zero that is sharp, or has little loss, is the plasmon at 18.85 eV.", "For light polarised along c, the ε₂ of the transitions between bands is already over 1 at 0.3 eV, the lowest energy that is looked at, so no onset is given. A clear window, in which it stays under 1 just above the plasmon, is looked for only where the plasmon lies under 5 eV.", "At 633 nm, by axis, ε is 11 + 28i across c and −2.4 + 28i along c. Depending on the polarisation, it reflects 55% across c and 61% along c, a contrast of 6 points.", "The absorption of a small sphere of it in water has no strong, clear peak between 0.5 and 5 eV, but rises to 52 μm² per μm³ by 5 eV. The sphere's plasmon needs ε₁ near −3.5 and a small ε₂.", "From 1.61 eV to 2.48 eV, ε₁ is negative for one polarisation and positive for another, and that is the widest of several such stretches. But to count as hyperbolic it has to be larger in size than ε₂ in both, and no such range is 0.05 eV wide. Within that stretch it comes nearest at 2.22 eV, where ε is 4.9 + 32i across c and −3.7 + 25i along c.", "The remaining notes are on the crystal's structure and ground state.", "Spin–orbit coupling takes the ground state's density of states at the Fermi level from 0.48 to 0.58 per eV per atom."]}, "run_times": {"this_property": ["r²SCAN single point with independent-particle optics (4 atoms, 784 k-points, 392-point k-mesh for the optics, 59 bands, k·p interpolation between the k-points): 35 s on 4 vCPUs (Intel Xeon)."]}}